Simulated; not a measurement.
{"formula": "Ca2Ir2GaGe3", "space_group": "Cm", "property": "optical response and colour of a metal", "method": {"name": "r²SCAN", "program": "dft", "known_error": "In our tests on 21 metals, its reflectance near 633 nm missed the measured one by 4 percentage points in the median, but by 19 to 28 in copper, TiN and AuAl₂, and in an earlier test by 38 in VN."}, "notes": ["The spectrum is that of independent particles, without local fields or spin–orbit coupling. The free electrons' damping isn't calculated, but taken as 0.1 eV. The transitions between bands are smeared by 0.1 eV, and their lifetimes, which would smooth peaks and dips, are left out.", "A reflectance is a flat surface's at normal incidence, and the colour is that of its mirror reflection in daylight. They and ε are means over polarisations. The film is free-standing and has that mean ε, and the sunlight is AM1.5G. The sphere is far smaller than the wavelength, and a value for a range is a mean over photon energy.", "The lowest plasmon is taken as the first energy at which ε₁ rises through zero with an ε₂ under 2, or under 5 if that zero is sharp. The strongest peak of energy loss can lie far higher. Over 8 eV ε₁ often grazes zero, so the plasmon can be many eV wide, and another zero could have counted. Its energy hasn't been tested against measurement."], "structure": {"cell": {"a": 10.598, "b": 4.117, "c": 6.935, "beta": 90.52}, "sites": [["Ca", "2a", 0, 0, 0], ["Ca", "2a", 0.135, 0, 0.5032], ["Ir", "2a", 0.2782, 0, 0.9972], ["Ir", "2a", 0.8568, 0, 0.5095], ["Ga", "2a", 0.4163, 0, 0.3025], ["Ge", "2a", 0.4173, 0, 0.6985], ["Ge", "2a", 0.7167, 0, 0.8051], ["Ge", "2a", 0.7232, 0, 0.2047]], "relaxed_in": "r²SCAN", "starting_structure": "a calculated one from the Open Quantum Materials Database"}, "values": {"unscreened_plasma_energy_of_free_electrons_eV": 4.23, "least_unscreened_plasma_energy_over_polarisations_eV": 3.33, "polarisation_of_plasmon_and_onset": "in the direction in which the crystal conducts best", "lowest_plasmon_eV": 16.62, "interband_onset_eV": null, "reflectance_percent": {"450 nm": 41, "550 nm": 47, "633 nm": 49, "650 nm": 50}, "permittivity_at_633_nm": {"ε1": -0.36, "ε2": 14}, "interband_ε2": {"0.5 eV": 43, "0.75 eV": 33, "1 eV": 27, "1.25 eV": 22, "1.5 eV": 19, "2 eV": 13, "3 eV": 10, "5 eV": 7.7}, "plasmonic_quality_−ε1/ε2_at_633_nm": 0.03, "colour_CIELAB": {"L*": 74, "a*": 1, "b*": 6, "C*": 6}, "sunlight_absorbed_by_an_opaque_piece_percent": 45, "daylight_through_a_10_nm_film_percent": 34, "width_of_hyperbolic_range_eV": 0.0, "absorption_of_a_small_sphere_in_water_um2_per_um3": {"400 to 700 nm": 19, "700 to 1350 nm": 6.5}, "mean_interband_ε2_from_800_to_2500_nm": 28}, "ground_state": {"method": "r²SCAN", "program": "dft", "energy_above_hull_meV_per_atom": 53, "magnetic_order": "none"}, "notes_on_the_results": {"notes": ["The free electrons' plasma energy is 4.23 eV (5.5 along b, 3.5 at 3° from c and 3.3 nearly perpendicular to the bc plane). The plasmon is given for light polarised in the direction in which the crystal conducts best. That polarisation's ε₁ first rises through zero at 2.65 eV, but with an ε₂ of 10 that is too damped to count as a plasmon. The lowest zero that is sharp, or has little loss, is the plasmon at 16.62 eV.", "For light polarised in the direction in which the crystal conducts best, the ε₂ of the transitions between bands is already over 1 at 0.3 eV, the lowest energy that is looked at, so no onset is given. A clear window, in which it stays under 1 just above the plasmon, is looked for only where the plasmon lies under 5 eV.", "At 633 nm, by axis, ε is −4.9 + 12i along b, 0.41 + 15i at 5° from c and 3.4 + 14i nearly perpendicular to the bc plane. Depending on the polarisation, the reflectance runs from 44 to 55%, a contrast of 12 points by the unrounded values.", "The absorption of a small sphere of it in water has no strong, clear peak between 0.5 and 5 eV, but rises to 55 μm² per μm³ by 5 eV. The sphere's plasmon needs ε₁ near −3.5 and a small ε₂.", "From 4.07 eV to 6.90 eV, ε₁ is negative for one polarisation and positive for another, and that is the widest of several such stretches. But to count as hyperbolic it has to be larger in size than ε₂ in both, and no such range is 0.05 eV wide. Within that stretch it comes nearest at 5.40 eV, where ε is −1.9 + 7.6i nearly perpendicular to the ab plane and 1.7 + 5.8i at 3° from a."]}, "run_times": {"this_property": ["r²SCAN single point with independent-particle optics (8 atoms, 384 k-points, 121 bands, k·p interpolation between the k-points): 2.5 min on 4 vCPUs (AMD EPYC)."]}}